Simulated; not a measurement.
{"formula": "Rb2ZrAs2", "space_group": "Ibam", "property": "orbital make-up of the electronic states", "method": {"name": "r²SCAN+rVV10, with Löwdin's projections of the states", "program": "our DFT code", "known_error": "In our tests on 61 crystals, our DFT code and VASP agreed within 0.05 eV on a centre and 1 point on a share nine times in ten, but another choice of orbitals often changes a share by 10 to 60% of itself, and typically moves a centre by 0.1 eV, or by 0.3 for an early metal's d and 0.7 for a metal's p."}, "notes": ["Our DFT code projects the states on free atoms' orbitals, made orthogonal by Löwdin's method, and our own script averages over energy, so counts and shares are approximate.", "A shell's centre is the mean energy of the middle 80% of its filled states, over all its element's atoms, and its marks are the means around their 10% and 90% points. Its count includes its share of the bonds, so a formally empty shell has one too.", "Energies are from the valence-band top, and states are counted down to −17 eV. A shell may have gaps between its marks, so its centre is a mean and needn't be a level. Weight in a distant band can pull a mark far out, and the centre too.", "The shares of the highest filled and the lowest empty state are means over any states that are degenerate with them. Those within 0.3 eV can differ, since a flatter band nearby can outweigh that state.", "The rest of the states lies in shells that aren't named, such as most elements' outer s, or in no orbital, as between the atoms. Most metals' empty p shells aren't projected on, so their neighbours' counts and shares take in part of that weight.", "These states are calculated without spin–orbit coupling, which would split Rb 4p."], "caution": "The crystal's structure or ground state is in some doubt; see the notes after the results.", "values": {"filled_shells": {"Rb 4p": {"electrons_per_atom": 6.0, "centre_eV": -11.87, "lower_mark_eV": -12.0, "upper_mark_eV": -11.7}, "Zr 4d": {"electrons_per_atom": 2.8, "centre_eV": null, "lower_mark_eV": null, "upper_mark_eV": -1.2}, "As 4s": {"electrons_per_atom": 1.7, "centre_eV": -9.65, "lower_mark_eV": -10.1, "upper_mark_eV": -9.1}, "As 4p": {"electrons_per_atom": 4.2, "centre_eV": -1.58, "lower_mark_eV": -2.5, "upper_mark_eV": -0.8}}, "shares_within_0.3_eV_of_the_valence_band_top_percent": {"As 4p": 91, "Zr 4d": 5, "the rest": 4}, "shares_within_0.3_eV_of_the_conduction_band_bottom_percent": {"Zr 4d": 74, "As 4p": 8, "As 4s": 3, "the rest": 15}, "shares_of_the_highest_filled_state_percent": {"As 4p": 98, "the rest": 2}, "shares_of_the_lowest_empty_state_percent": {"Zr 4d": 76, "As 4s": 1, "the rest": 22}}, "structure": {"cell": {"a": 7.592, "b": 13.847, "c": 6.907}, "sites": [["Rb", "8j", 0.1402, 0.347, 0], ["Zr", "4a", 0, 0, 0.25], ["As", "8j", 0.1854, 0.0986, 0]], "relaxed_in": "r²SCAN+rVV10", "starting_structure": "a calculated one from the Alexandria database"}, "ground_state": {"method": "r²SCAN+rVV10", "program": "our DFT code", "energy_above_hull_meV_per_atom": 8, "magnetic_order": "none"}, "notes_on_the_results": {"notes": ["Part of Zr 4d lies far down, among the s bands, which pull its lower mark down to −6.5 eV, and can pull its centre too, which comes out at −1.92 eV, so neither is given as a value.", "The highest energy at which Rb 4p holds most of the states is −11.71 eV, and the next band begins 1.45 eV above that.", "The remaining notes are on the crystal's structure and ground state.", "At its size, the gap in r²SCAN+rVV10 is typically 20 to 40% too narrow, by our tests, and can be under half the real one."]}, "run_times": {"this_property": ["Our DFT code, r²SCAN+rVV10 single point with density of states (10 atoms, 5×5×5 k-mesh, 9×9×9 k-mesh for the density of states): 61 s on 16 vCPUs (Intel Xeon)."]}}